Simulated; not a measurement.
{"formula": "FeOs2Be3", "space_group": "P6_3/mmc", "property": "optical response and colour of a metal", "method": {"name": "r²SCAN", "program": "dft", "known_error": "In our tests on 21 metals, its reflectance near 633 nm missed the measured one by 4 percentage points in the median, but by 19 to 28 in copper, TiN and AuAl₂, and in an earlier test by 38 in VN."}, "notes": ["The spectrum is that of independent particles, without local fields or spin–orbit coupling. The free electrons' damping isn't calculated, but taken as 0.1 eV. The transitions between bands are smeared by 0.1 eV, and their lifetimes, which would smooth peaks and dips, are left out.", "A reflectance is a flat surface's at normal incidence, and the colour is that of its mirror reflection in daylight. They and ε are means over polarisations. The film is free-standing and has that mean ε, and the sunlight is AM1.5G. The sphere is far smaller than the wavelength, and a value for a range is a mean over photon energy.", "These are the figures of the magnetic order that is given, and can change much with that order. The plasma energy and colour can be far off if the moments are false.", "The lowest plasmon is taken as the first energy at which ε₁ rises through zero with an ε₂ under 2, or under 5 if that zero is sharp. The strongest peak of energy loss can lie far higher. Over 8 eV ε₁ often grazes zero, so the plasmon can be many eV wide, and another zero could have counted. Its energy hasn't been tested against measurement.", "The remaining notes are on the crystal's structure and ground state.", "r²SCAN puts the magnetic metals Cr, Fe and Co too low in energy beside many of their compounds, so one that has been made can seem unstable, most of all where that element is among its competing phases.", "r²SCAN can give a metal moments that are too large, or that the real one lacks, and can choose the wrong order."], "values": {"unscreened_plasma_energy_of_free_electrons_eV": 3.46, "polarisation_of_plasmon_and_onset": "none, as they are those of the mean ε", "lowest_plasmon_eV": 23.11, "interband_onset_eV": null, "reflectance_percent": {"450 nm": 56, "550 nm": 59, "633 nm": 64, "650 nm": 65}, "permittivity_at_633_nm": {"ε1": -8.9, "ε2": 25}, "interband_ε2": {"0.5 eV": 132, "0.75 eV": 94, "1 eV": 61, "1.25 eV": 49, "1.5 eV": 37, "2 eV": 24, "3 eV": 16, "5 eV": 11}, "plasmonic_quality_−ε1/ε2_at_633_nm": 0.36, "colour_CIELAB": {"L*": 82, "a*": 1, "b*": 4, "C*": 4}, "sunlight_absorbed_by_an_opaque_piece_percent": 34, "daylight_through_a_10_nm_film_percent": 19, "width_of_hyperbolic_range_eV": 0.0, "absorption_of_a_small_sphere_in_water_um2_per_um3": {"400 to 700 nm": 13, "700 to 1350 nm": 3.4}, "mean_interband_ε2_from_800_to_2500_nm": 69}, "structure": {"cell": {"a": 4.447, "c": 7.102}, "sites": [["Fe", "2a", 0, 0, 0], ["Os", "4f", "1/3", "2/3", 0.0607], ["Be", "6h", 0.8275, 0.655, 0.25]], "relaxed_in": "r²SCAN", "starting_structure": "a calculated one, made by putting other elements into a structure from the Materials Project or the Crystallography Open Database and relaxing it with the learned potential PET-OMat"}, "ground_state": {"method": "r²SCAN", "program": "dft", "energy_above_hull_meV_per_atom": 119, "magnetic_order": "antiferromagnetic"}, "notes_on_the_results": {"notes": ["The mean ε₁ first rises through zero at 7.66 eV, but with an ε₂ of 4.8 that is too damped to count as a plasmon. With such a loss a zero counts only if its width is under a fifth of its energy, and this one's width is more than that energy. The lowest zero that is sharp, or has little loss, is the plasmon at 23.11 eV.", "The mean ε₂ of the transitions between bands is already over 1 at 0.3 eV, the lowest energy that is looked at, so no onset is given. A clear window, in which it stays under 1 just above the plasmon, is looked for only where the plasmon lies under 5 eV.", "At 633 nm, depending on the polarisation, it reflects 61% across c and 70% along c, a contrast of 9 points.", "The absorption of a small sphere of it in water has no strong, clear peak between 0.5 and 5 eV, but rises to 50 μm² per μm³ by 5 eV. The sphere's plasmon needs ε₁ near −3.5 and a small ε₂.", "From 6.32 eV to 8 eV, the highest that is looked at, ε₁ is negative for one polarisation and positive for another, and that is the widest of several such stretches. But to count as hyperbolic it has to be larger in size than ε₂ in both, and no such range is 0.05 eV wide. Within that stretch it comes nearest at 7.48 eV, where ε is 0.86 + 5.6i across c and −2.0 + 3.3i along c."]}, "run_times": {"this_property": ["r²SCAN single point with independent-particle optics (12 atoms, 1,008 k-points, 128 bands, k·p interpolation between the k-points, spin-polarised): 77 s on 16 vCPUs (Intel Xeon)."]}}